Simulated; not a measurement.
{"property": "adsorption energy beyond DFT", "adsorbate": "AlCl3", "adsorbate_name": "aluminium trichloride", "adsorbate_formula": "AlCl3", "surface": "bare Cu(100)", "series": ["Adsorption of the methylaluminium chlorides on bare Cu(100), changing the number of Cl", "Adsorption of compounds of Al on bare Cu(100), changing the ligands", "Adsorption of AlCl3 on bare Cu, changing the face"], "definition": "The energy of the slab with one adsorbate, less those of the relaxed clean slab and the free adsorbate, so that a negative one means binding. It has no zero-point, thermal or spin–orbit term.", "slab": "The slab was cut from the bulk crystal, with 4 atomic layers. The lowest 2 are held at the bulk's places. Its cell has 64 Cu, and one adsorbate on one side, which is 0.99 per nm².", "structures": "A value beyond DFT is from single points on r²SCAN+rVV10's lattice and structures, and not at its own minimum. The structure with the adsorbate is the lowest found in which it stays whole, from poses that learned potentials proposed. 2 of its Cl are each bonded to 1 Cu of the surface; its Al is bonded to 4 Cu of the surface.", "methods": {"RPA": "Exact exchange and the RPA's correlation on PBEsol's orbitals, with PAW, cutoffs of 570 eV for the orbitals and 200 eV for the response, and the DFT code's own corrections for that cutoff and for the mesh. It takes the whole slab, without spin, in a cell 22 Å high, with a shifted 2×2 mesh, and the free adsorbate in a box. The slab has Fermi–Dirac smearing of 0.1 eV.", "the functionals": "Plane-wave PAW DFT, with a dipole correction and Gaussian smearing of 0.2 eV, extrapolated to none. r²SCAN+rVV10 relaxed the slabs at a cutoff of 570 eV with a shifted 2×2 mesh, and their energies are single points with a shifted 4×4 mesh. rev-vdW-DF2 and vdW-DF2 each relaxed the lowest structure and its references again, with no search of its own (so a looser form may be lower in it) and with the slab scaled to its own lattice, at 510 eV (570 for vdW-DF2). The free adsorbate is in a box, at Γ with 0.01 eV of smearing. The DFT code's cutoffs are the middle of a smooth edge, and its single points have its search for lower electronic states. The slab's runs have no spin."}, "known_errors": {"beyond DFT": "This sort of face and adsorbate is unchecked against measurements. Against 16 measured energies of NH₃ and small organic molecules on Cu, Ag, Au and Pt, RPA erred by 0.12 eV (18%) on average, and missed our marks for changes between like cases; r²SCAN+rVV10 erred by 0.22 eV (31%) in the same cases. In tests of convergence alone, a finer mesh or a higher response cutoff moved the RPA by 0.01 eV (1%) on average.", "the functionals": "Against 16 measured energies of NH₃ and small organic molecules on Cu, Ag, Au and Pt, r²SCAN+rVV10 failed our check. It missed them by 0.22 eV on average (31% of their mean), always binding too strongly, and changes between like cases by 0.22 eV (42%). The other methods' errors in the energies were 11% in rev-vdW-DF2, 34% in vdW-DF2 and 55% in RPBE (4 cases). None of those adsorbates had Al or Cl. Against the RPA on its own structures, on Cu, Ru, Mo and TiN, r²SCAN+rVV10 bound molecules more strongly by 0.42 eV on average (44%, in 38 cases), and atoms and radicals by 0.45 eV (12%, in 17). rev-vdW-DF2 did so by 21% and 13%. In 70 random cases, two searches that were at least as thorough as this one differed by over 0.05 eV in five (by up to 1.2 eV, or about 50%), and in a sixth only one of them found a minimum with the molecule whole. So a lower structure is missed in a few per cent or more. In 25 cases, 1.3 to 2 times the area moved the energy by 0.02 eV on average (1%), and 0.19 at most. On ten metallic faces two more held layers moved CO's and O's energies by 0.06 eV on average (2%), and by 0.13 at most."}, "notes": ["The energies count from a single molecule, but its vapour can be largely dimers or larger clusters, from which it would bind less strongly."], "adsorption_energy_eV": {"RPA": -1.26, "r²SCAN+rVV10": -1.91, "rev-vdW-DF2": -1.52, "vdW-DF2": -0.84}, "agreement": "All the methods agree on the sign.", "structure": {"about": "In Å, from the slab's nearest atom, with z along the outward normal.", "cell_ang": [[10.07, 0.0, 0.0], [0.0, 10.07, 0.0], [0.0, 0.0, 26.0]], "adsorbate": ["Al -1.38 -1.29 1.92", "Cl -0.03 0.43 2.37", "Cl -3.05 -1.29 3.21", "Cl -0.03 -3.01 2.36"], "nearest_atoms_of_the_slab": ["Cu 0.00 0.00 0.00", "Cu 0.00 -2.57 0.00", "Cu -2.52 -2.51 -0.10", "Cu -2.52 -0.06 -0.10", "Cu 0.01 -5.09 -0.10", "Cu 0.01 2.52 -0.10", "Cu 2.55 -0.02 -0.10", "Cu 2.55 -2.55 -0.10", "Cu -1.22 -1.29 -1.82", "Cu -5.03 -2.54 -0.10"]}, "run_times": ["the RPA on PBEsol's orbitals, in the DFT code (68 atoms): 167 s on one H100.", "the RPA on PBEsol's orbitals, in the DFT code (64 atoms): 145 s on one H200.", "the RPA on PBEsol's orbitals, for the free adsorbate, in the DFT code (4 atoms): 21 s on one H100."]}